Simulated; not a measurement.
{"formula": "Ti4Ni4Si7", "space_group": "I4/mmm", "property": "plasma frequency and Fermi velocity", "method": {"name": "r²SCAN", "program": "The DFT code and BoltzTraP2 26.3.1", "known_error": "In our tests on 28 metals, its plasma frequencies missed the measured ones by 13% in the median and were mostly too high, most of all in the magnets Fe and FeSn, at 1.7 and 2.6 times the measured."}, "notes": ["BoltzTraP2 interpolated the bands from 2615 irreducible k-points. The sums over the Fermi surface are at 300 K, without spin–orbit coupling. The plasma frequency is Drude's, unscreened. All electrons are taken to have one mean free path λ, which isn't calculated. Correlations that make electrons heavier are left out."], "structure": {"cell": {"a": 12.498, "c": 4.915}, "sites": [["Ti", "8h", 0.3654, 0.3654, 0], ["Ti", "8i", 0.1904, 0, 0], ["Ni", "16k", 0.1486, 0.6486, 0.25], ["Si", "4e", 0, 0, 0.2509], ["Si", "8h", 0.2052, 0.2052, 0], ["Si", "8i", 0.4066, 0, 0], ["Si", "8j", 0.2101, 0.5, 0]], "relaxed_in": "r²SCAN", "starting_structure": "a calculated one from the Materials Project"}, "values": {"plasma_frequency_eV": 2.18, "rms_fermi_velocity_1e5_m_per_s": 2.13, "resistivity_times_mean_free_path_1e-16_ohm_m2": 24.7, "lowest_plasma_frequency_eV": 1.92, "highest_plasma_frequency_eV": 2.62, "resistivity_times_mean_free_path_along_best_axis_1e-16_ohm_m2": 19.3, "resistivity_times_mean_free_path_along_worst_axis_1e-16_ohm_m2": 28.8}, "ground_state": {"method": "r²SCAN", "program": "dft", "energy_above_hull_meV_per_atom": 0, "magnetic_order": "none"}, "notes_on_the_results": {"notes": ["The plasma frequency is 1.92 eV in the ab plane and 2.62 along c, with a root mean square of 2.18.", "The resistivity times λ is 28.8 × 10⁻¹⁶ Ω m² in the ab plane and 19.3 along c, with a harmonic mean of 24.7."]}, "run_times": {"this_property": ["r²SCAN single point with band energies, 15 runs (30 atoms, 160 k-points): from 17 s (bands at 31 k-points) to 97 s (bands at 654 k-points) on 16 vCPUs (AMD EPYC), summing to 16 min.", "BoltzTraP2, band interpolation and Boltzmann transport, 6 runs (30 atoms, 10 bands): from 3 s (31 irreducible k-points) to 56 s (2,615 irreducible k-points) on 4 vCPUs (Intel Xeon), summing to 82 s.", "Together these used 4.2 vCPU-hours."]}}